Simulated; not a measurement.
{"formula": "LaMg2In3", "space_group": "P6_3/mmc", "property": "Bader charges", "method": {"name": "r²SCAN, with Bader's analysis of the density", "program": "our DFT code", "known_error": "In our tests on over 100 crystals, our DFT code's and VASP's mean charges of an element differed by 0.01 e in the median, and by about 0.3 e at most, in perchlorates, where our DFT code's match a calculation with all the electrons."}, "notes": ["Sites are numbered by element in the order of the structure's list, and are given only where an element's atoms differ by 0.05 e or more.", "A Bader charge is not an oxidation state: in a salt it's usually smaller, and in an alloy it also counts how the atoms share the space.", "Our own script averages the atoms' charges, and gives any maximum of the density on a bond between two like atoms of a non-metal or metalloid to those atoms.", "Electrons between the atoms, as in an electride, count as an atom's unless the density has a maximum there."], "structure": {"cell": {"a": 5.008, "c": 14.277}, "sites": [["La", "2b", 0, 0, 0.25], ["Mg", "4f", "1/3", "2/3", 0.0934], ["In", "2a", 0, 0, 0], ["In", "4f", "1/3", "2/3", 0.6324]], "relaxed_in": "r²SCAN", "starting_structure": "a calculated one from the Alexandria database"}, "values": {"mean_charges_e": {"La": 1.26, "Mg": 1.33, "In": -1.31}, "charges_of_unlike_sites_e": {"In1": -0.83, "In2": -1.55}, "mean_basin_volumes_Å3": {"La": 26.0, "Mg": 9.6, "In": 36.7}}, "ground_state": {"method": "r²SCAN", "program": "our DFT code", "energy_above_hull_meV_per_atom": 58, "magnetic_order": "none"}, "run_times": {"this_property": ["Our DFT code, r²SCAN single point with Bader charges (12 atoms, 400 k-points): 30 s on 4 vCPUs (AMD EPYC)."]}}